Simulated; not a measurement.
{"material": "amorphous Sb₂₁In₂₀Ge₆Se₅₃", "nominal_atomic_percent": {"Ge": 6.0, "In": 20.0, "Sb": 21.0, "Se": 53.0}, "how_its_cells_were_made": "A learned potential (a NEP) cooled 6 melts of about 100 atoms (starting temperature 1200 K) at 0.7 to 2.1 K/ps, under 0.3 GPa, and another, PET-MAD, annealed them. VASP, in r²SCAN+rVV10 without spin, then relaxed each glass's atoms and volume at 0 K. The melts were cooled under a load, which was chosen to bring six trial glasses near their measured densities. So fast a quench leaves more disorder than a real glass has, and the composition may really crystallise or unmix.", "remarks": ["Some of these results are doubtful; see the notes after them."], "cell": "Number 5 of 5. One cell's values scatter about the glass's.", "atoms_in_the_cell": {"Ge": 6, "In": 20, "Sb": 20, "Se": 52}, "structure": {"method": "A learned potential's quench, last relaxed in r²SCAN+rVV10 by our DFT code.", "cubic_cell_side_angstrom": 14.072, "positions_angstrom": {"Ge": [[6.95, 7.12, 11.39], [7.7, 0.52, 4.85], [13.66, 7.1, 5.97], [9.16, 3.41, 6.35], [1.88, 7.18, 3.24], [0.1, 12.7, 13.68]], "In": [[2.82, 8.48, 7.29], [9.5, 9.01, 2.17], [9.06, 12.72, 1.99], [13.1, 10.15, 6.57], [12.76, 12.91, 3.53], [3.93, 0.7, 10.29], [9.18, 5.57, 0.7], [5.36, 3.49, 0.22], [2.86, 13.9, 1.78], [0.53, 7.12, 13.44], [12.32, 6.62, 2.5], [4.8, 6.88, 1.16], [10.37, 6.0, 9.08], [5.91, 6.21, 7.81], [5.67, 11.46, 1.48], [5.33, 10.45, 9.3], [2.41, 10.22, 0.56], [2.12, 12.22, 8.02], [2.13, 3.7, 1.37], [0.56, 11.05, 11.32]], "Sb": [[5.91, 1.23, 2.98], [0.81, 2.17, 8.4], [5.29, 2.79, 5.5], [9.52, 10.09, 8.34], [13.21, 1.49, 2.44], [13.5, 1.18, 5.98], [8.78, 1.65, 13.69], [11.48, 12.69, 9.43], [8.27, 12.03, 4.64], [2.24, 4.23, 6.82], [6.16, 9.1, 5.1], [9.2, 9.88, 11.29], [9.46, 6.61, 4.96], [11.01, 0.41, 7.24], [12.72, 3.85, 12.39], [9.04, 2.51, 8.9], [10.91, 12.13, 5.66], [7.55, 13.0, 11.15], [11.54, 12.02, 13.49], [3.3, 4.87, 10.87]], "Se": [[6.37, 1.24, 10.96], [0.92, 12.01, 1.91], [2.19, 2.52, 11.15], [2.09, 9.07, 12.34], [10.58, 0.66, 1.19], [4.2, 9.21, 2.26], [10.89, 7.59, 0.46], [2.93, 0.74, 7.76], [4.34, 4.04, 8.43], [7.03, 13.86, 0.55], [0.11, 5.47, 4.1], [13.27, 6.18, 11.43], [10.29, 4.95, 3.05], [11.02, 4.97, 6.44], [7.39, 7.66, 3.22], [4.56, 7.08, 5.6], [4.51, 4.65, 2.53], [0.84, 10.0, 8.75], [1.08, 6.29, 7.9], [1.68, 1.82, 3.32], [8.05, 10.62, 0.68], [11.46, 11.1, 1.9], [9.96, 0.12, 11.02], [11.4, 8.25, 8.25], [0.56, 12.92, 5.72], [11.17, 8.51, 4.28], [13.64, 4.58, 0.76], [6.6, 1.05, 6.92], [0.25, 8.39, 1.66], [4.16, 10.85, 6.89], [2.82, 5.83, 13.74], [3.91, 12.24, 13.82], [4.35, 7.81, 9.38], [0.02, 1.0, 14.06], [7.31, 12.23, 8.67], [7.89, 5.01, 9.27], [3.43, 1.78, 0.01], [7.19, 4.65, 5.53], [7.68, 3.3, 1.37], [9.66, 1.88, 4.57], [13.81, 13.42, 10.21], [4.67, 12.96, 3.58], [7.09, 7.11, 13.97], [1.25, 8.91, 5.05], [10.12, 4.09, 12.82], [11.4, 3.57, 9.56], [9.51, 7.35, 11.47], [6.53, 9.74, 11.6], [5.62, 4.35, 11.85], [12.3, 9.96, 12.08], [7.6, 8.44, 7.24], [3.37, 12.18, 10.45]]}}, "density": {"method": "The volume that VASP's r²SCAN+rVV10 gave after the learned potential's quench.", "known_error": "It was about 4% under the measured density in 32 chalcogenide glasses and films.", "g_per_cm3": 5.53}, "thermal_conductivity": {"method": "Calculated by the harmonic theory of Allen and Feldman, in r²SCAN+rVV10 without spin, by our plane-wave PAW DFT code. That relaxed the cell's atoms again at its volume, to 0.003 eV/Å, and found its force constants by perturbation theory, at 300 eV and Γ. They were interpolated to 4×4×4 wavevectors, with the long-ranged forces of the Born charges. A mode's diffusivity sums its couplings to the others by the heat flux, and we gave that sum's delta function a Gaussian's standard deviation of 0.39 meV, which is four spacings of the lower half of the modes. The modes have Bose–Einstein statistics, and the structure is frozen at every temperature. Anharmonicity, the long free paths of sound waves, any electrons' heat and a film's interfaces are left out.", "known_error": "It usually reads low, and it failed its check on changes. For about 35 chalcogenide glasses and films at room temperature, it gave a median of about 0.75 of the measured value, and 0.6 to 1.15 for eight in ten. Most bulk selenides read about 0.7, as did Ge₂Sb₂Te₅, the best-measured film, while one laboratory's films and two Te-rich glasses mostly read high. It followed the changes among bulk Ge–Ga–Se glasses, but among like tellurides it did worse than assuming none. Other temperatures are unchecked, and many such glasses soften or crystallise below 600 K.", "at_300_k_w_per_m_k": 0.217, "along_x_y_and_z_at_300_k_w_per_m_k": [0.227, 0.225, 0.199], "by_temperature_w_per_m_k": {"100 K": 0.189, "150 K": 0.205, "200 K": 0.212, "250 K": 0.215, "300 K": 0.217, "400 K": 0.218, "500 K": 0.219, "600 K": 0.22}}, "dielectric_response": {"method": "Perturbation theory in r²SCAN+rVV10 by our DFT code, on one shifted k-point, with the ions' part from the harmonic modes at Γ. One soft mode can dominate that part in a cell.", "known_error": "These weren't checked against measurements, and defect levels in a quenched cell's gap can inflate them. In 99 chalcogenide cells the electronic constant was a median 6% above that of a method in VASP, and the static one 9%. In this cell, the program warned that the k-points may be too few for this response.", "electronic_dielectric_constant": 12.4, "static_dielectric_constant": 29.7, "mean_born_charges_e": {"Ge": 2.06, "In": 3.39, "Sb": 2.17, "Se": -2.38}}, "notes_on_the_results": {"remarks": ["3 of the 6 melts showed Bragg peaks at first, and ended amorphous only when cooled again, faster.", "1 of the 6 melts ended with crystallites or stacked layers, and is left out."]}, "run_times": ["r²SCAN+rVV10 relaxation, perturbation theory with a field and Allen–Feldman sums in our DFT code (98 atoms): 873 s on 16 vCPUs (AMD EPYC)."]}